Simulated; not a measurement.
{"formula": "Fe2RuIr9", "space_group": "P4/mmm", "property": "altermagnetism and spin splitting", "method": {"name": "r²SCAN", "program": "dft", "known_error": "Its classing of a given order agreed with a second analysis for all 137 antiferromagnets in our tests, so it is as sure as the calculated order and structure."}, "notes": ["The values leave out spin–orbit coupling.", "The remaining notes are on the crystal's structure and ground state.", "r²SCAN puts the magnetic metals Cr, Fe and Co too low in energy beside many of their compounds, so one that has been made can seem unstable, most of all where that element is among its competing phases.", "r²SCAN can give a metal moments that are too large, or that the real one lacks, and can choose the wrong order."], "structure": {"cell": {"a": 3.81, "c": 11.477}, "sites": [["Fe", "2g", 0, 0, 0.3374], ["Ru", "1a", 0, 0, 0], ["Ir", "1c", 0.5, 0.5, 0], ["Ir", "2e", 0, 0.5, 0.5], ["Ir", "2h", 0.5, 0.5, 0.3331], ["Ir", "4i", 0, 0.5, 0.1655]], "relaxed_in": "r²SCAN", "starting_structure": "a calculated one from the Alexandria database"}, "values": {"is_altermagnet": false, "largest_spin_moment_within_a_sphere_μB": 3.27}, "ground_state": {"method": "r²SCAN", "program": "dft", "energy_above_hull_meV_per_atom": 7, "magnetic_order": "antiferromagnetic"}, "notes_on_the_results": {"notes": ["In the calculated order, spins are opposed in all of the Fe–Fe pairs at 3.73 Å and in half at 3.81 Å. The real crystal's pattern can be another.", "It isn't an altermagnet, since a translation takes one spin's atoms to the other's, which makes the two spins' bands the same at every k-point. None of the orders that were searched is one."]}}